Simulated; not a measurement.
{"formula": "KMo2(P2O7)2", "space_group": "P-1", "property": "refractive index and optical absorption", "method": {"name": "r²SCAN+U by independent particles, moved to HSE06's gap, without excitons, local fields, phonons or spin–orbit coupling", "program": "dft", "known_error": "We have no test on magnets, and in our tests on 54 other crystals with direct gaps over 1.2 eV, it missed the refractive index measured below the gap by 3% on average."}, "notes": ["In a magnet one shift for all transitions is crude, and those within an ion's own shell, which colour many such crystals, are missing.", "The onsets share the error of HSE06's gap. In our one test on a magnet of a 4d or 5d metal HSE06's gap was about 2 eV wider than the measured one, and in 44 magnetic insulators of 3d metals it missed by 0.7 eV on average.", "The remaining notes are on the crystal's structure and ground state.", "The gap in r²SCAN+U may be too narrow, but a U on Mo or W can also open a gap in a crystal that is really a metal.", "r²SCAN+U can choose the wrong magnetic order, or give one to a crystal that really has none."], "caution": "Some of these results are doubtful; see the notes after them.", "structure": {"cell": {"a": 4.924, "b": 7.329, "c": 8.145, "alpha": 90.33, "beta": 93.07, "gamma": 105.04}, "sites": [["K", "1a", 0, 0, 0], ["Mo", "1b", 0, 0, 0.5], ["Mo", "1e", 0.5, 0.5, 0], ["P", "2i", 0.0108, 0.6135, 0.7497], ["P", "2i", 0.373, 0.7615, 0.3015], ["O", "2i", 0.0897, 0.7895, 0.6535], ["O", "2i", 0.1475, 0.3539, 0.0981], ["O", "2i", 0.1759, 0.8898, 0.2999], ["O", "2i", 0.1961, 0.5519, 0.3554], ["O", "2i", 0.2697, 0.5461, 0.8038], ["O", "2i", 0.3864, 0.1893, 0.5725], ["O", "2i", 0.4554, 0.74, 0.1238]], "relaxed_in": "r²SCAN+U (U = 2.7 eV on Mo)", "starting_structure": "a calculated one from the Materials Project"}, "values": {"refractive_index_at_long_wavelengths": 1.78, "electronic_permittivity": 3.16, "refractive_index_at_589_nm": 1.75, "refractive_index_at_589_nm_by_polarisation": {"at 38° from b": 1.71, "at 24° from a": 1.75, "at 25° from c": 1.78}, "birefringence_at_long_wavelengths": 0.089, "birefringence_at_589_nm": 0.073, "abbe_number": null, "onset_of_direct_absorption_at_1_per_μm_eV": 1.47, "onset_above_band_gap_eV": 0.5, "onset_of_direct_absorption_at_10_per_μm_eV": 3.62, "direct_absorption_at_589_nm_per_μm": 0, "efficiency_of_an_ideal_solar_cell_0.5_μm_thick_by_direct_absorption_percent": 10.5}, "ground_state": {"method": "r²SCAN+U", "program": "dft", "energy_above_hull_meV_per_atom": 0, "magnetic_order": "antiferromagnetic"}, "notes_on_the_results": {"notes": ["Every transition is moved up by 0.03 eV, which makes the least direct gap 1.07 eV, as in HSE06. The band gap in HSE06 is 0.97 eV, and without phonons nothing is absorbed between the two.", "The transition across r²SCAN+U's least direct gap is forbidden or nearly so: its Kane energy 2|p|²/m is under 0.01 eV. No transition at that point up to 3.0 eV higher has a mean Kane energy of 1 eV.", "Direct absorption that is under 1 per μm, but can still matter in a thick piece, begins at the least direct gap of 1.07 eV.", "Some polarisation reaches 1 per μm at 1.07 eV, but from 1.96 to 3.12 eV none does, and only at 3.25 eV do they all. The first polarisation lies at 35° from a and the last at 54° from a, 20° apart. In between, the strongest absorption falls back to 0.00 per μm, at 2.07 eV.", "Up to 8 eV, the mean ε₂, smoothed by 0.1 eV, has peaks of 0.54 at 1.6 eV, 0.71 at 3.6 eV, 0.91 at 4.7 eV and 2.1 at 7.1 eV.", "The mean index rises by 0.1170 from 656 to 486 nm, for an Abbe number of 6.4, which doesn't count, since the crystal absorbs at or near those wavelengths.", "Sunlight (AM1.5G) offers 49.6 mA/cm² above the band gap of 0.97 eV, of which a film 500 nm thick on a mirror, with no reflection at its front, absorbs 17.3 by direct transitions. With only the radiative loss of a perfect absorber with that gap, a film's efficiency would be 10.5%.", "A weaker band lies below the main absorption, and the onset at 1 per μm may be either's.", "HSE06 can hold up moments and open a false gap in a compound of a 4d or 5d metal that is really a metal, as many ruthenates and molybdates are."]}, "run_times": {"this_property": ["HSE06 single point with band energies, 2 runs (42 atoms, 20 k-points, bands at 6 k-points, spin-polarised): 80 s to 2.4 min each on 32 vCPUs (Intel Xeon).", "PBEsol+U single point, 2 runs (42 atoms, 6 k-points, spin-polarised): 17 to 38 s each on 4 vCPUs (Intel Xeon).", "PBEsol+U search for the lowest filling of the orbitals (42 atoms, 6 k-points, spin-polarised, light settings): 4.5 min on 4 vCPUs (Intel Xeon).", "r²SCAN+U single point with independent-particle optics (42 atoms, 72 k-points, 284 bands, k·p interpolation between the k-points, spin-polarised): 3.7 min on 16 vCPUs (Intel Xeon).", "r²SCAN+U single point with independent-particle optics (42 atoms, 72 k-points, 1 k-point for the optics, 73 empty bands, spin-polarised): 4.5 min on 16 vCPUs (Intel Xeon).", "Together these used 4.5 vCPU-hours."]}}